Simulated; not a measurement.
{"formula": "RbKIn2Br4", "space_group": "P2/m", "property": "spin–orbit splittings at the band edges", "method": {"name": "r²SCAN with spin–orbit coupling", "program": "dft", "known_error": "In our tests on 11 semiconductors with no atom heavier than tellurium, r²SCAN's split-off energies were typically 5% under the measured ones (in Carrier and Wei, arXiv:cond-mat/0403409), while its gaps are usually too narrow, and its spin splittings have had only one test against measurement (Sakano et al., arXiv:1205.3005)."}, "notes": ["The bands, and so the gap, were made self-consistent with spin–orbit coupling, with no atom moved.", "The crystal has an inversion, which with time reversal keeps every level twofold, so no band's spins are split.", "Coordinates of k are in the reciprocal axes of the conventional cell.", "The remaining notes are on the crystal's structure and ground state.", "The gap of a halide in r²SCAN+rVV10 is typically 25 to 35% too narrow, by our tests."], "structure": {"cell": {"a": 8.153, "b": 4.69, "c": 8.132, "beta": 109.38}, "sites": [["Rb", "1a", 0, 0, 0], ["K", "1f", 0, 0.5, 0.5], ["In", "1e", 0.5, 0.5, 0], ["In", "1g", 0.5, 0, 0.5], ["Br", "2m", 0.2491, 0, 0.7439], ["Br", "2n", 0.2536, 0.5, 0.2572]], "relaxed_in": "r²SCAN+rVV10", "starting_structure": "a calculated one from the Alexandria database"}, "values": {"r²SCAN_gap_without_the_coupling_eV": 2.83, "r²SCAN_gap_with_the_coupling_eV": 2.81, "valence_top_at": "zone-boundary point k = (0, 0.5, 0.5)", "conduction_bottom_at": "zone-boundary point k = (0.5, 0, 0)", "valence_spin_splitting_meV": 0, "valence_spin_splitting_coefficient_α_eV_Å": 0, "conduction_spin_splitting_meV": 0, "conduction_spin_splitting_coefficient_α_eV_Å": 0}, "ground_state": {"method": "r²SCAN+rVV10", "program": "dft", "energy_above_hull_meV_per_atom": 59, "magnetic_order": "none"}, "notes_on_the_results": {"notes": ["Without the coupling, neither edge is a threefold level that lies clear of the other bands, so no split-off energy is given."]}, "run_times": {"this_property": ["r²SCAN single point, 2 runs (8 atoms): 4 s (32 k-points) and 19 s (120 k-points) on 4 vCPUs.", "r²SCAN single point with band energies (8 atoms, 32 k-points, bands at 98 k-points): 10 s on 16 vCPUs (Intel Xeon).", "r²SCAN single point with band energies (8 atoms, 32 k-points, bands at 25 k-points): 7 s on 4 vCPUs (AMD EPYC).", "r²SCAN+SOC single point with band energies (8 atoms, 32 k-points, with a search for the band edges over many further k-points): 16 s on 16 vCPUs (Intel Xeon).", "Together these used 8.9 vCPU-minutes."]}}